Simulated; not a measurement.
{"formula": "Ba2LaInS5", "space_group": "Cmc2_1", "property": "second-order optical susceptibility", "method": {"name": "r²SCAN perturbation theory to third order, for the electrons at low frequency with the ions held, on the structure from r²SCAN+rVV10", "program": "The DFT code, with our own scripts for the figures over directions", "known_error": "In our tests on 17 crystals with gaps over 1.5 eV in r²SCAN, a main entry was typically 15% from the one measured with infrared light and at worst 3 times it, in NaNO₂, and small entries were far rougher."}, "notes": ["The response has local fields but no excitons, and keeps r²SCAN's own gap, which is about 2.0 eV on its k-mesh, though a mesh can miss the band edges.", "d is half of χ⁽²⁾, in Voigt's notation with x, y and z along a, b and c. Symmetry, and Kleinman's at low frequency, gives the entries that aren't listed, and all change sign in the inverted crystal.", "A powder's d is Kurtz and Perry's root mean square over orientations, which ignores phase matching. The largest d is a size, without its sign.", "The remaining notes are on the crystal's structure and ground state.", "The gap in r²SCAN+rVV10 is typically 20 to 30% too narrow, by our tests."], "structure": {"cell": {"a": 4.232, "b": 18.173, "c": 12.894}, "sites": [["Ba", "4a", 0, 0.1118, 0], ["Ba", "4a", 0, 0.1312, 0.3706], ["La", "4a", 0, 0.2122, 0.6669], ["In", "4a", 0, 0.4569, 0.2416], ["S", "4a", 0, 0.0461, 0.6359], ["S", "4a", 0, 0.2882, 0.0197], ["S", "4a", 0, 0.3214, 0.3154], ["S", "4a", 0, 0.365, 0.6831], ["S", "4a", 0, 0.493, 0.9148]], "relaxed_in": "r²SCAN+rVV10", "starting_structure": "a calculated one from the Alexandria database"}, "values": {"powder_d_pm_per_V": 6.38, "largest_d_with_pump_and_harmonic_polarised_alike_pm_per_V": 11.2, "light_polarised_for_that_d": "at θ = 56° from z and φ = 0° from x", "d_pm_per_V": {"d31": -10.1, "d33": 2.73, "d32": 2.26}, "refractive_indices_for_light_polarised": {"along a": 2.372, "along b": 2.327, "along c": 2.297}, "miller_ratio_pm_per_V": 0.073}, "ground_state": {"method": "r²SCAN+rVV10", "program": "dft", "energy_above_hull_meV_per_atom": 24, "magnetic_order": "none"}, "notes_on_the_results": {"notes": ["Miller's ratio is the powder's d over the cube of the mean linear susceptibility. The run bounds its own numerical error at 0.02 pm/V in an entry of d."]}, "run_times": {"this_property": ["r²SCAN DFPT Raman tensors and χ⁽²⁾ with their ground state (18 atoms, 20 k-points, 160-point k-mesh for the density and further k-points of its own for the field's response): 5.7 min on 16 vCPUs (Intel Xeon)."]}}